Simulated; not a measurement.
{"material": "amorphous SiO₂/largely crystalline HfO₂ with an oxide layer of 50% Ga and 50% Ti", "family": "dipole layers between amorphous silica and largely crystalline hafnia", "design": {"dopant": "Ga", "codopant": "Ti", "share": 50}, "added_cations_1e14_per_cm2": {"Ga": 3.63, "Ti": 3.63}, "method": "Learned potentials made this structure. NEP89 quenched the two films, and PET-MAD relaxed them, and then, with every mass set to 25 u, melted the middle of the stack at 5000 K, held it at 3200 K for 4.5 ps, cooled it to 1400 K in 9 ps and then to 100 K, and relaxed it. r²SCAN at 500 eV (PAW, Γ point, dipole correction) then relaxed it for up to 12 steps, towards 0.12 eV/Å. Atoms tagged 0 stayed where the potentials put them, and those tagged 2 moved as one body. The undoped stacks' and crystalline oxides' values were calculated beforehand in the DFT code, with the same PAW files. A threshold shift is the vacuum step of a blank, which is the same stack with a layer of HfO₂, less this stack's.", "check_against_measurements": "This method missed its check: for six elements, differences between mean shifts were 0.32 V off, where 0.25 was allowed and predicting no change gives 0.44. That supports a large change's direction, and not its size. The other quantities are unchecked. No measured shift was compared for Ga. Measured with Ti alone, in other stacks: about +0.25 V for 1 nm of its oxide (Maeng et al., Applied Physics Letters 96, 082905, 2010).", "limits": "There is no silicon channel, gate metal or fixed charge, and the layer was put at the interface by hand. The potentials have no explicit long-range electrostatics. PET-MAD's energies favour large dipoles more than r²SCAN's do, so it probably exaggerates differences between layers. The slab's free faces can set its gap. The melt's height is fixed by an assumed volume for each oxide, which the added thickness mostly repeats.", "note": "This is one small glass. Its step scatters from glass to glass by 0.6 to 1.2 V, depending on the layer, so only the mean of many is a prediction. A state's shares are as the DFT code divides it among the atoms, and another division would give other shares.", "zero_of_the_shifts": "The blank only adds HfO₂ to HfO₂, which should shift nothing, yet its vacuum step lies 0.26 ± 0.05 V from that of the stack with no layer, for an unknown cause. So the zero of these shifts is unsure by about that much, and those from the blank were mostly more negative than the measured ones.", "threshold_shift_of_all_cells_V": {"mean": 0.102, "standard_error": 0.063, "cells": 127, "mean_from_the_stack_with_no_layer": 0.364}, "r2SCAN": {"vacuum_step_hafnia_less_silica_eV": -1.943, "slab_gap_eV": 3.148, "highest_filled_state_shares": {"Si": 0.03, "O": 0.95, "Hf": 0.0, "Ti": 0.0, "Ga": 0.02}, "lowest_empty_state_shares": {"Si": 0.0, "O": 0.18, "Hf": 0.04, "Ti": 0.77, "Ga": 0.0}, "threshold_shift_V": -0.14, "largest_force_left_eV_per_angstrom": 0.08, "dopants": {"Ga": {"effective_coordination_number": 4.14, "oxygen_bond_angstrom": 1.874, "share_of_its_oxygens_on_Si": 0.38, "share_of_its_oxygens_on_Hf": 0.69}, "Ti": {"effective_coordination_number": 4.72, "oxygen_bond_angstrom": 1.912, "share_of_its_oxygens_on_Si": 0.16, "share_of_its_oxygens_on_Hf": 0.84}}, "Si_O_Si_bridges": 44, "oxygens_on_one_Si": 8, "O_O_bonds": 0}, "structure_from_the_learned_potentials": {"cell_angstrom": [10.5, 10.5, 29.0], "elements": "Si Si Si O O Si O Si O O O O O Si O Si O Si O O O Si O O Si O O O O O Si Si Si O Si Si O Si O O O O Si O Si O O O O O Si Si O O O Si Si O O O Si O O Si O O O O O O O O Hf O O O Hf O O O O O O O O O O O Hf Hf O O O O Hf O Hf Hf Hf Hf Hf O O O O Hf O Hf O Hf Hf O O O O Hf O O Hf O Hf Hf Hf O O Hf Hf O Hf Hf O O O O Hf O O O O O O O O O O O O O Ti O Ga Ga O O O O O O Ti Ga Ti Ga O O Ti O", "tags": "1000001001111010101000100000111111001100000110100011111111101111011010001222122122122221111112211121212112121222112111222112211122122121112212211111111111111111111111", "positions_angstrom": [[2.95, 4.821, 11.293], [4.351, 6.326, 8.953], [2.448, 8.462, 8.104], [2.838, 4.144, 6.264], [7.627, 9.33, 5.406], [5.653, 1.527, 7.853], [5.271, 0.638, 9.119], [7.677, 0.293, 6.101], [6.146, 0.677, 6.534], [4.48, 1.859, 16.228], [7.301, 4.773, 12.137], [3.784, 5.994, 10.491], [4.284, 9.485, 10.935], [7.079, 5.138, 6.206], [7.871, 7.758, 13.666], [1.261, 4.443, 6.514], [2.348, 2.331, 14.864], [0.442, 7.311, 6.455], [4.175, 0.981, 12.588], [1.574, 8.473, 6.721], [0.241, 3.421, 5.713], [9.214, 2.897, 6.029], [0.51, 3.781, 13.785], [8.537, 1.519, 5.37], [8.112, 7.9, 6.036], [5.745, 7.101, 8.795], [7.882, 7.853, 7.657], [10.353, 6.924, 7.906], [9.486, 4.334, 10.304], [7.798, 9.442, 11.404], [0.122, 7.646, 9.35], [9.119, 10.056, 10.665], [8.55, 5.381, 11.256], [0.522, 6.32, 10.15], [7.291, 6.694, 8.646], [4.309, 4.074, 6.942], [5.91, 9.544, 13.094], [7.465, 9.21, 12.98], [3.362, 9.729, 8.452], [4.557, 2.524, 7.255], [8.149, 4.062, 5.645], [8.451, 0.153, 7.518], [8.473, 1.536, 8.387], [9.556, 8.75, 9.806], [3.939, 0.001, 9.723], [7.405, 5.312, 7.798], [1.472, 8.511, 9.366], [3.285, 7.091, 8.018], [7.002, 2.208, 8.457], [9.685, 7.836, 5.602], [4.431, 9.871, 12.515], [1.142, 2.267, 13.822], [7.957, 6.429, 10.098], [2.374, 5.439, 12.705], [1.732, 1.964, 12.355], [9.97, 10.323, 13.45], [3.2, 1.952, 11.702], [8.936, 0.934, 9.824], [10.154, 10.475, 11.834], [4.376, 4.826, 8.377], [1.445, 5.087, 14.001], [1.707, 4.143, 10.51], [4.781, 4.433, 16.739], [0.464, 4.753, 9.68], [0.984, 4.418, 8.133], [3.029, 1.229, 10.254], [3.492, 8.935, 13.421], [9.368, 2.627, 7.627], [0.078, 8.894, 13.852], [7.318, 6.586, 5.472], [1.026, 5.926, 5.876], [5.529, 4.662, 6.017], [1.503, 9.882, 19.478], [3.833, 6.43, 21.808], [6.32, 1.184, 23.567], [3.833, 9.93, 21.809], [6.834, 3.096, 19.594], [6.363, 6.43, 21.61], [1.116, 6.426, 21.631], [2.945, 3.011, 18.058], [6.32, 4.682, 23.564], [3.521, 1.176, 23.628], [2.484, 1.176, 19.706], [8.76, 8.178, 23.63], [1.075, 4.677, 23.587], [6.32, 8.187, 23.56], [9.09, 2.923, 21.816], [0.674, 5.537, 17.731], [6.703, 10.073, 19.55], [4.028, 8.179, 18.112], [5.273, 8.191, 19.871], [10.483, 4.682, 19.991], [5.298, 3.511, 14.373], [6.362, 9.937, 21.606], [2.372, 6.427, 23.21], [2.441, 4.969, 15.305], [1.493, 6.338, 19.529], [9.378, 4.664, 18.272], [10.208, 1.175, 22.11], [9.34, 8.464, 17.988], [7.613, 9.928, 23.195], [0.033, 10.228, 18.084], [1.117, 9.928, 21.63], [2.557, 4.655, 19.924], [5.685, 2.548, 18.145], [2.372, 2.926, 23.21], [5.784, 6.914, 17.661], [10.205, 4.675, 22.113], [7.834, 8.302, 19.52], [7.613, 6.428, 23.197], [2.372, 9.927, 23.211], [9.089, 9.926, 21.813], [0.03, 8.077, 19.777], [3.181, 7.719, 16.09], [6.365, 2.926, 21.607], [1.466, 2.948, 19.527], [5.319, 4.774, 19.754], [5.192, 1.016, 19.99], [7.613, 2.924, 23.196], [3.52, 8.177, 23.627], [4.951, 4.68, 22.091], [6.405, 3.07, 16.284], [6.761, 6.575, 19.436], [1.117, 2.922, 21.628], [3.836, 2.929, 21.811], [6.898, 6.903, 15.944], [4.038, 1.24, 18.224], [8.151, 8.499, 16.27], [4.95, 8.181, 22.089], [4.952, 1.18, 22.09], [10.481, 1.19, 20.049], [1.076, 8.179, 23.587], [8.759, 4.674, 23.628], [8.118, 10.296, 17.923], [10.206, 8.178, 22.112], [7.899, 1.338, 19.769], [10.454, 2.765, 18.096], [8.013, 3.215, 17.711], [1.076, 1.179, 23.587], [8.762, 1.174, 23.629], [5.572, 10.02, 17.838], [9.09, 6.427, 21.818], [3.519, 4.679, 23.625], [8.393, 6.414, 17.756], [7.026, 1.184, 15.813], [9.57, 6.109, 12.273], [0.526, 7.887, 16.934], [0.551, 6.338, 14.617], [1.639, 6.634, 16.373], [3.04, 6.304, 18.053], [4.321, 7.922, 14.642], [9.746, 7.319, 13.577], [3.83, 3.47, 11.633], [0.078, 1.115, 14.207], [3.001, 9.948, 17.966], [7.887, 4.834, 19.735], [5.742, 8.699, 15.636], [8.355, 10.316, 13.793], [6.884, 10.02, 16.381], [6.369, 4.916, 13.708], [9.436, 1.232, 18.555], [3.934, 4.623, 18.432], [5.485, 6.468, 14.39], [7.324, 4.906, 15.407], [3.753, 3.358, 15.471], [2.585, 8.137, 19.637]]}, "structure_after_r2SCAN": {"cell_angstrom": [10.5, 10.5, 29.0], "elements": "Si Si Si O O Si O Si O O O O O Si O Si O Si O O O Si O O Si O O O O O Si Si Si O Si Si O Si O O O O Si O Si O O O O O Si Si O O O Si Si O O O Si O O Si O O O O O O O O Hf O O O Hf O O O O O O O O O O O Hf Hf O O O O Hf O Hf Hf Hf Hf Hf O O O O Hf O Hf O Hf Hf O O O O Hf O O Hf O Hf Hf Hf O O Hf Hf O Hf Hf O O O O Hf O O O O O O O O O O O O O Ti O Ga Ga O O O O O O Ti Ga Ti Ga O O Ti O", "tags": "1000001001111010101000100000111111001100000110100011111111101111011010001222122122122221111112211121212112121222112111222112211122122121112212211111111111111111111111", "positions_angstrom": [[3.0, 4.83, 11.266], [4.351, 6.326, 8.953], [2.448, 8.462, 8.104], [2.838, 4.144, 6.264], [7.627, 9.33, 5.406], [5.653, 1.527, 7.853], [5.282, 0.638, 9.118], [7.677, 0.293, 6.101], [6.146, 0.677, 6.534], [4.779, 1.96, 16.113], [7.352, 4.847, 12.057], [3.813, 6.022, 10.489], [4.313, 9.486, 10.904], [7.079, 5.138, 6.206], [8.012, 7.815, 13.665], [1.261, 4.443, 6.514], [2.52, 2.408, 14.882], [0.442, 7.311, 6.455], [4.294, 1.028, 12.527], [1.574, 8.473, 6.721], [0.241, 3.421, 5.713], [9.214, 2.897, 6.029], [0.641, 3.84, 13.879], [8.537, 1.519, 5.37], [8.112, 7.9, 6.036], [5.745, 7.101, 8.795], [7.882, 7.853, 7.657], [10.353, 6.924, 7.906], [9.525, 4.354, 10.297], [7.896, 9.473, 11.4], [0.138, 7.648, 9.344], [9.198, 10.098, 10.647], [8.62, 5.438, 11.22], [0.556, 6.329, 10.146], [7.291, 6.694, 8.646], [4.309, 4.074, 6.942], [5.993, 9.542, 13.015], [7.563, 9.247, 12.962], [3.362, 9.729, 8.452], [4.557, 2.524, 7.255], [8.149, 4.062, 5.645], [8.451, 0.153, 7.518], [8.473, 1.536, 8.387], [9.609, 8.79, 9.787], [3.946, 0.007, 9.707], [7.405, 5.312, 7.798], [1.495, 8.502, 9.376], [3.285, 7.091, 8.018], [7.002, 2.208, 8.457], [9.685, 7.836, 5.602], [4.51, 9.917, 12.457], [1.287, 2.329, 13.87], [8.032, 6.486, 10.066], [2.457, 5.451, 12.678], [1.841, 2.026, 12.39], [10.073, 10.399, 13.429], [3.281, 1.984, 11.674], [8.971, 0.97, 9.82], [10.228, 10.546, 11.814], [4.376, 4.826, 8.377], [1.587, 5.151, 14.013], [1.749, 4.158, 10.497], [5.07, 4.587, 16.634], [0.499, 4.765, 9.675], [0.984, 4.418, 8.133], [3.038, 1.235, 10.248], [3.58, 9.027, 13.41], [9.368, 2.627, 7.627], [0.19, 8.971, 13.813], [7.318, 6.586, 5.472], [1.026, 5.926, 5.876], [5.529, 4.662, 6.017], [1.874, 10.06, 19.341], [4.239, 6.618, 21.669], [6.726, 1.372, 23.428], [4.239, 10.118, 21.671], [7.185, 3.299, 19.44], [6.769, 6.619, 21.471], [1.522, 6.614, 21.492], [3.26, 3.183, 17.87], [6.725, 4.87, 23.426], [3.927, 1.365, 23.489], [2.852, 1.373, 19.568], [9.166, 8.366, 23.492], [1.481, 4.865, 23.448], [6.726, 8.375, 23.421], [9.496, 3.112, 21.677], [1.021, 5.703, 17.627], [7.075, 10.262, 19.406], [4.39, 8.353, 17.998], [5.661, 8.383, 19.749], [10.861, 4.861, 19.862], [5.454, 3.658, 14.311], [6.768, 10.126, 21.467], [2.778, 6.616, 23.072], [2.646, 5.093, 15.268], [1.848, 6.527, 19.404], [9.713, 4.859, 18.147], [10.613, 1.363, 21.972], [9.688, 8.654, 17.852], [8.019, 10.117, 23.056], [0.394, 10.409, 17.957], [1.523, 10.117, 21.491], [2.929, 4.82, 19.784], [6.019, 2.716, 18.014], [2.778, 3.114, 23.071], [6.128, 7.094, 17.544], [10.61, 4.863, 21.974], [8.213, 8.5, 19.382], [8.019, 6.616, 23.058], [2.778, 10.116, 23.072], [9.495, 10.114, 21.675], [0.404, 8.267, 19.658], [3.506, 7.906, 16.035], [6.77, 3.115, 21.469], [1.811, 3.137, 19.376], [5.691, 4.952, 19.62], [5.576, 1.199, 19.861], [8.018, 3.113, 23.058], [3.926, 8.366, 23.488], [5.357, 4.868, 21.952], [6.689, 3.26, 16.148], [7.145, 6.766, 19.292], [1.523, 3.11, 21.49], [4.241, 3.117, 21.673], [7.21, 7.074, 15.788], [4.391, 1.402, 18.108], [8.482, 8.663, 16.165], [5.356, 8.37, 21.95], [5.358, 1.368, 21.952], [10.869, 1.376, 19.911], [1.482, 8.367, 23.449], [9.165, 4.863, 23.49], [8.48, 10.494, 17.776], [10.612, 8.366, 21.974], [8.279, 1.547, 19.62], [10.768, 2.948, 17.962], [8.298, 3.495, 17.547], [1.482, 1.367, 23.449], [9.168, 1.362, 23.49], [5.935, 10.199, 17.711], [9.496, 6.615, 21.68], [3.925, 4.867, 23.487], [8.734, 6.596, 17.634], [7.356, 1.389, 15.708], [9.632, 6.156, 12.258], [0.892, 8.054, 16.872], [0.73, 6.439, 14.582], [1.986, 6.793, 16.287], [3.384, 6.478, 17.942], [4.599, 8.113, 14.566], [9.919, 7.372, 13.529], [3.906, 3.494, 11.574], [0.194, 1.178, 14.208], [3.362, 10.121, 17.852], [8.267, 5.023, 19.635], [6.061, 8.882, 15.523], [8.447, 10.362, 13.782], [7.24, 10.208, 16.229], [6.485, 5.068, 13.631], [9.796, 1.406, 18.426], [4.272, 4.799, 18.323], [5.683, 6.627, 14.333], [7.564, 5.076, 15.251], [3.958, 3.445, 15.466], [2.957, 8.315, 19.52]]}, "run_times": ["melt and quench of 2 cells with the learned potential PET-MAD, 64 runs (166 atoms): 3,446 to 5,649 s each on 4 vCPUs (AMD EPYC).", "r²SCAN relaxation, 128 runs (166 atoms): 92 to 744 s each on 16 vCPUs (AMD EPYC, Intel Xeon).", "HSE06 single point, 4 runs (166 atoms): 446 to 1,304 s each on 16 vCPUs (AMD EPYC, Intel Xeon)."]}